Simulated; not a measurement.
{"material": "P6/mmm LaCu₂(10-10) on Pnma Ru₂Si(001)", "family": "joints between two conductors", "design": {"substrate": "Ru2Si", "film": "LaCu2", "fit": 1}, "method": "One abrupt interface between two stoichiometric slabs in vacuum, at 0 K, with the film strained to the substrate. Indices are on the axes of each space group's standard setting. Each crystal was relaxed beforehand in r²SCAN+rVV10 in VASP. The learned potential PET-MAD ranked its faces and endings, and with D3 chose the arrangement, and but for magnetic metals and some other magnets set the film's thinning and inner displacements and each slab's far face, which DFT holds as they are. r²SCAN+rVV10 in our DFT code (PAW, 480 eV, dipole correction) relaxed up to 6 Å on each side of the interface, and the same atoms of each slab alone, for up to three pairs of endings. The values are those of the pair with the highest work of separation less the cost of its two cuts, which is the potential's less what the bare slabs gain in DFT.", "check_against_measurements": {"summary": "The works were compared with published values for 30 pairs. The 6 pairs of solid elements, whose values rest on estimated surface energies, were 0.27 J/m² off (root mean square), but the 24 of a metal on a carbide, nitride or boride, mostly measured as liquid drops and then raised by 28% (the median by which the solid metals' calculated surface energies exceed their liquids' measured surface tensions), were 1.3 J/m² too high on average, and their differences hardly beat predicting none (1.15 against 1.26 J/m²). The work functions of 41 faces, nearly all of elements, were 0.31 eV off, and 0.11 eV too low on average. Works between other compounds, and the distance, are unchecked. About a fifth of the library was added after this comparison: most of its magnets, ordered alloys and semimetals, every crystal of over 24 atoms, and those with Pr, Nd or a noble gas.", "properties": {"work of separation": {"bar": "missed, with an error in a change of 1.18 J/m², against a bar of 0.45 and 1.44 for predicting no change", "least_change_taken_as_resolved": "1.45 J/m²"}, "contact potential": {"bar": "missed, with an error in a change of 0.41 eV, against a bar of 0.30 and 0.82 for predicting no change", "least_change_taken_as_resolved": "0.45 eV"}}}, "warnings": ["Nothing tests how far the two crystals would react in time, or whether this interface could be grown. Other faces, endings or oxygen contents can give very different values."], "substrate": {"formula": "Ru2Si", "space_group": "Pnma", "lattice_lengths_A": [5.26, 4.004, 7.383], "face": "(001)", "cells_in_the_ending": 1, "outer_planes_before_relaxing": "RuSi, Ru at 1.1 Å, Ru at 1.6 Å, RuSi at 2.6 Å", "on_the_relaxed_bare_face": "each element's outermost atom lies at a depth of 0.0 Å for Ru and 0.1 Å for Si", "bare_work_function_eV": 4.71}, "film": {"formula": "LaCu2", "space_group": "P6/mmm", "lattice_lengths_A": [4.283, 4.283, 3.848], "face": "(10-10)", "cells_in_the_ending": 1, "outer_planes_before_relaxing": "Cu, Cu at 1.2 Å, La at 2.5 Å", "on_the_relaxed_bare_face": "each element's outermost atom lies at a depth of 0.0 Å for Cu and 2.2 Å for La", "note": "The lattice lengths are the unstrained crystal's, and the bare levels the strained film's.", "bare_work_function_eV": 4.07}, "fit": "5 cells of LaCu₂(10-10) on 4 of Ru₂Si(001), with [0001] along [010], in 84.2 Å² and 156 atoms; the film is strained by +4.0% and −1.8% in the plane and −0.7% along its normal", "values": {"work_of_separation_J_per_m2": 3.37, "shortest_distance_across_A": 2.36, "contact_potential_eV": -0.64}, "standard_errors": {"work_of_separation_J_per_m2": 0.03, "contact_potential_eV": 0.01, "shortest_distance_across_A": 0.03}, "definitions": {"work_of_separation_J_per_m2": "The energy to part the interface into two relaxed slabs, with the film still strained.", "shortest_distance_across_A": "The shortest distance between an atom of the substrate and one of the film.", "contact_potential_eV": "The film's work function less the substrate's, on the bare faces that join.", "standard_errors": "Rough allowances for tied endings, a field in a slab, charge in r²SCAN's bands or a semimetal's gap on the k-mesh. They aren't statistical, and leave out the method's own error."}, "search": ["the learned potential PET-MAD, with D3's dispersion, relaxed 30 placings of 3 pairs of endings, and has a work of separation of 3.74 J/m² for this one", "Ru₂Si ends, before relaxing and in one cell of its face, in RuSi, Ru at 1.1 Å, Ru at 1.6 Å, RuSi at 2.6 Å", "LaCu₂ ends, before relaxing and in one cell of its face, in Cu, Cu at 1.2 Å, La at 2.5 Å"], "other_endings": ["in the same DFT with LaCu₂ ending in Cu, La at 1.2 Å, Cu at 2.5 Å, which ranks 0.00 J/m² behind: contact potential −0.62 eV and work of separation 3.31 J/m², with a bare work function of 4.08 eV for LaCu₂ and Cu–Ru nearest across (its joined cell's furthest atom, of Cu, moved 0.64 Å)", "in the same DFT with LaCu₂ ending in La, Cu at 1.2 Å, Cu at 2.5 Å, which ranks 0.15 J/m² behind: contact potential −1.92 eV and work of separation 3.22 J/m², with a bare work function of 2.79 eV for LaCu₂ and Cu–Ru nearest across (its joined cell's furthest atom, of Ru, moved 0.58 Å)", "another pair of endings ties with the first, in this ranking or in the potential's alone, so its values could have come first"], "bonding": "shortest distance across 2.36 Å (Cu–Si, the film's atom first); contacts within 1.17 times their covalent radii and 0.7 Å of both atoms' shortest: Cu–Si 11.9 per nm² at 2.36–2.82 Å, Cu–Ru 36.8 per nm² at 2.39–3.13 Å, La–Ru 2.4 per nm² at 3.09–3.25 Å", "structure": {"cell_A": [[4.004, 0.0, 0.0], [0.0, 21.041, 0.0], [0.0, 0.0, 40.32]], "symbols": "Ru Si Ru Ru Si Ru Ru Si Ru Ru Si Ru Ru Si Ru Ru Si Ru Ru Si Ru Ru Si Ru Ru Si Ru Ru Si Ru Ru Si Ru Ru Si Ru Ru Si Ru Ru Si Ru Ru Si Ru Ru Si Ru Ru Si Ru Ru Si Ru Ru Si Ru Ru Si Ru Ru Si Ru Ru Si Ru Ru Si Ru Ru Si Ru Ru Si Ru Ru Si Ru Ru Si Ru Ru Si Ru Ru Si Ru Ru Si Ru Ru Si Ru Ru Si Ru La Cu Cu La Cu Cu La Cu Cu La Cu Cu La Cu Cu La Cu Cu La Cu Cu La Cu Cu La Cu Cu La Cu Cu La Cu Cu La Cu Cu La Cu Cu La Cu Cu La Cu Cu La Cu Cu La Cu Cu La Cu Cu La Cu Cu La Cu Cu", "substrate_atoms": 96, "positions_from_the_learned_potential_A": [[3.0, 4.01, 6.54], [3.0, 1.54, 6.65], [1.0, 5.18, 7.31], [1.0, 2.48, 7.81], [3.0, 3.62, 8.82], [3.0, 0.87, 8.99], [1.0, 4.38, 9.87], [1.0, 1.58, 10.16], [3.0, 2.71, 11.04], [3.0, 0.07, 11.57], [1.0, 4.21, 12.41], [1.0, 1.75, 12.65], [3.0, 3.51, 13.62], [3.0, 1.05, 13.86], [1.0, 5.19, 14.71], [1.0, 2.55, 15.25], [3.0, 3.7, 16.05], [3.0, 0.9, 16.32], [1.0, 4.4, 17.27], [1.0, 1.61, 17.55], [3.0, 2.76, 18.3], [3.0, 0.23, 18.94], [1.0, 4.13, 19.68], [0.99, 1.75, 20.03], [3.0, 9.27, 6.54], [3.0, 6.8, 6.65], [1.0, 10.44, 7.31], [1.0, 7.74, 7.81], [3.0, 8.88, 8.82], [3.0, 6.13, 8.99], [1.0, 9.64, 9.87], [1.0, 6.84, 10.16], [3.0, 7.97, 11.04], [3.0, 5.33, 11.57], [1.0, 9.47, 12.41], [1.0, 7.01, 12.65], [3.0, 8.77, 13.62], [3.0, 6.31, 13.86], [1.0, 10.45, 14.71], [1.0, 7.82, 15.26], [3.01, 9.03, 16.06], [3.0, 6.1, 16.31], [1.0, 9.66, 17.35], [1.0, 6.84, 17.49], [3.0, 7.94, 18.29], [3.0, 5.34, 18.97], [1.01, 9.17, 19.71], [1.0, 6.72, 19.95], [3.0, 14.53, 6.54], [3.0, 12.06, 6.65], [1.0, 15.7, 7.31], [1.0, 13.0, 7.81], [3.0, 14.15, 8.82], [3.0, 11.39, 8.99], [1.0, 14.9, 9.87], [1.0, 12.1, 10.16], [3.0, 13.23, 11.04], [3.0, 10.59, 11.57], [1.0, 14.73, 12.41], [1.0, 12.27, 12.65], [3.0, 14.03, 13.62], [3.0, 11.57, 13.86], [1.0, 15.71, 14.71], [1.0, 13.07, 15.28], [3.0, 14.23, 16.09], [3.0, 11.44, 16.41], [1.0, 14.94, 17.32], [1.0, 12.06, 17.59], [3.0, 13.27, 18.41], [3.01, 10.53, 19.1], [1.0, 15.07, 19.83], [1.0, 12.7, 19.91], [3.0, 19.79, 6.54], [3.0, 17.32, 6.65], [1.0, 20.96, 7.31], [1.0, 18.26, 7.81], [3.0, 19.41, 8.82], [3.0, 16.66, 8.99], [1.0, 20.16, 9.87], [1.0, 17.36, 10.16], [3.0, 18.49, 11.04], [3.0, 15.86, 11.57], [1.0, 19.99, 12.41], [1.0, 17.53, 12.65], [3.0, 19.29, 13.62], [3.0, 16.84, 13.86], [1.0, 20.97, 14.71], [1.0, 18.33, 15.27], [3.0, 19.52, 16.05], [3.0, 16.69, 16.31], [1.0, 20.22, 17.28], [1.0, 17.39, 17.6], [3.01, 18.58, 18.3], [3.0, 15.97, 18.83], [1.0, 20.16, 19.68], [1.01, 17.76, 20.05], [1.03, 18.11, 33.78], [3.03, 16.0, 32.91], [3.03, 13.9, 31.62], [1.02, 16.0, 30.35], [3.02, 18.11, 29.17], [3.02, 16.01, 27.93], [1.02, 18.11, 26.71], [3.01, 15.86, 25.52], [2.97, 13.9, 24.07], [0.95, 15.97, 23.13], [2.82, 18.26, 22.61], [3.01, 16.64, 21.1], [1.03, 13.9, 33.78], [3.03, 11.8, 32.91], [3.03, 9.69, 31.62], [1.02, 11.8, 30.35], [3.02, 13.91, 29.17], [3.02, 11.8, 27.93], [1.02, 13.91, 26.71], [3.0, 11.85, 25.49], [2.99, 9.69, 24.33], [0.97, 11.88, 23.12], [2.99, 14.28, 21.13], [3.0, 11.98, 21.07], [1.03, 9.69, 33.78], [3.03, 7.59, 32.91], [3.03, 5.48, 31.62], [1.02, 7.59, 30.35], [3.02, 9.7, 29.17], [3.02, 7.59, 27.93], [1.02, 9.7, 26.71], [3.02, 7.54, 25.48], [3.0, 5.48, 24.08], [0.98, 7.59, 22.97], [2.92, 9.91, 21.98], [3.01, 8.04, 20.74], [1.03, 5.48, 33.78], [3.03, 3.38, 32.91], [3.03, 1.28, 31.62], [1.02, 3.38, 30.35], [3.02, 5.49, 29.17], [3.02, 3.39, 27.93], [1.02, 5.49, 26.71], [3.02, 3.4, 25.43], [2.97, 1.34, 24.08], [0.99, 3.38, 22.91], [3.0, 5.68, 21.55], [3.0, 3.36, 20.76], [1.03, 1.27, 33.78], [3.03, 20.21, 32.91], [3.03, 18.11, 31.62], [1.02, 20.21, 30.35], [3.02, 1.28, 29.17], [3.02, 20.22, 27.93], [1.02, 1.28, 26.71], [3.0, 20.36, 25.48], [3.04, 18.1, 24.78], [0.92, 20.35, 22.98], [2.98, 1.03, 21.51], [3.0, 19.46, 20.72]], "relaxed_positions_A": [[3.0, 4.01, 6.54], [3.0, 1.54, 6.65], [1.0, 5.18, 7.31], [1.0, 2.48, 7.81], [3.0, 3.62, 8.82], [3.0, 0.87, 8.99], [1.0, 4.38, 9.87], [1.0, 1.58, 10.16], [3.0, 2.71, 11.04], [3.0, 0.07, 11.57], [1.0, 4.21, 12.41], [1.0, 1.75, 12.65], [3.0, 3.51, 13.62], [3.0, 1.05, 13.86], [1.0, 5.19, 14.71], [1.0, 2.55, 15.24], [3.0, 3.69, 16.05], [3.0, 0.9, 16.34], [1.0, 4.38, 17.27], [1.0, 1.61, 17.58], [3.0, 2.76, 18.32], [3.01, 0.2, 18.93], [0.99, 4.17, 19.69], [0.99, 1.77, 20.06], [3.0, 9.27, 6.54], [3.0, 6.8, 6.65], [1.0, 10.44, 7.31], [1.0, 7.74, 7.81], [3.0, 8.88, 8.82], [3.0, 6.13, 8.99], [1.0, 9.64, 9.87], [1.0, 6.84, 10.16], [3.0, 7.97, 11.04], [3.0, 5.33, 11.57], [1.0, 9.47, 12.41], [1.0, 7.01, 12.65], [3.0, 8.77, 13.62], [3.0, 6.31, 13.86], [1.0, 10.45, 14.71], [1.0, 7.82, 15.26], [3.0, 9.03, 16.06], [3.0, 6.1, 16.33], [1.0, 9.67, 17.33], [1.0, 6.82, 17.54], [3.0, 7.96, 18.29], [3.0, 5.33, 18.91], [1.0, 9.15, 19.68], [1.0, 6.72, 20.0], [3.0, 14.53, 6.54], [3.0, 12.06, 6.65], [1.0, 15.7, 7.31], [1.0, 13.0, 7.81], [3.0, 14.15, 8.82], [3.0, 11.39, 8.99], [1.0, 14.9, 9.87], [1.0, 12.1, 10.16], [3.0, 13.23, 11.04], [3.0, 10.59, 11.57], [1.0, 14.73, 12.41], [1.0, 12.27, 12.65], [3.0, 14.03, 13.62], [3.0, 11.57, 13.86], [1.0, 15.71, 14.71], [1.0, 13.07, 15.28], [3.0, 14.24, 16.09], [3.0, 11.45, 16.44], [1.0, 14.94, 17.32], [1.0, 12.07, 17.64], [3.0, 13.29, 18.4], [3.0, 10.53, 19.06], [0.99, 15.14, 19.88], [0.99, 12.77, 19.95], [3.0, 19.79, 6.54], [3.0, 17.32, 6.65], [1.0, 20.96, 7.31], [1.0, 18.26, 7.81], [3.0, 19.41, 8.82], [3.0, 16.66, 8.99], [1.0, 20.16, 9.87], [1.0, 17.36, 10.16], [3.0, 18.49, 11.04], [3.0, 15.86, 11.57], [1.0, 19.99, 12.41], [1.0, 17.53, 12.65], [3.0, 19.29, 13.62], [3.0, 16.84, 13.86], [1.0, 20.97, 14.71], [1.0, 18.34, 15.26], [3.0, 19.51, 16.06], [3.0, 16.7, 16.33], [1.0, 20.21, 17.28], [1.0, 17.41, 17.62], [3.01, 18.59, 18.33], [3.0, 15.98, 18.83], [1.01, 20.17, 19.71], [1.02, 17.74, 20.09], [1.04, 18.08, 33.91], [3.04, 15.98, 33.04], [3.04, 13.88, 31.75], [1.03, 15.98, 30.47], [3.04, 18.09, 29.29], [3.04, 15.99, 28.06], [1.03, 18.09, 26.83], [3.02, 15.9, 25.63], [2.99, 13.88, 24.27], [0.97, 15.95, 23.19], [2.79, 18.25, 22.63], [3.04, 16.61, 21.14], [1.04, 13.87, 33.91], [3.04, 11.77, 33.04], [3.04, 9.67, 31.75], [1.03, 11.77, 30.47], [3.04, 13.88, 29.29], [3.04, 11.78, 28.06], [1.03, 13.88, 26.83], [3.02, 11.79, 25.58], [3.01, 9.66, 24.41], [0.99, 11.89, 23.11], [2.99, 14.27, 21.13], [3.0, 11.96, 21.05], [1.04, 9.66, 33.91], [3.04, 7.56, 33.04], [3.04, 5.46, 31.75], [1.03, 7.56, 30.47], [3.04, 9.67, 29.29], [3.04, 7.57, 28.06], [1.03, 9.67, 26.83], [3.02, 7.51, 25.57], [3.0, 5.47, 24.14], [1.0, 7.56, 22.98], [2.99, 9.92, 22.06], [3.0, 8.09, 20.75], [1.04, 5.46, 33.91], [3.04, 3.35, 33.04], [3.04, 1.25, 31.75], [1.03, 3.35, 30.47], [3.04, 5.46, 29.29], [3.04, 3.36, 28.06], [1.03, 5.46, 26.83], [3.02, 3.4, 25.53], [2.96, 1.34, 24.2], [0.98, 3.34, 22.91], [3.0, 5.69, 21.56], [2.99, 3.39, 20.75], [1.04, 1.25, 33.91], [3.04, 20.19, 33.04], [3.04, 18.08, 31.75], [1.03, 20.19, 30.47], [3.04, 1.26, 29.29], [3.04, 20.19, 28.06], [1.03, 1.26, 26.83], [3.0, 20.36, 25.59], [3.03, 18.13, 24.82], [0.91, 20.36, 23.05], [2.98, 1.06, 21.55], [3.02, 19.46, 20.74]], "largest_force_eV_per_A": 0.037}, "run_times": ["structure search with the learned potential PET-MAD and D3 (156 atoms): 281 s on 16 vCPUs (AMD EPYC).", "r²SCAN+rVV10 relaxation of a slab in our DFT code (156 atoms): 7,123 s on 16 vCPUs (AMD EPYC).", "r²SCAN+rVV10 single point of a slab in our DFT code (156 atoms): 1,152 s on 60 vCPUs (Intel Xeon).", "r²SCAN+rVV10 relaxation of a slab in our DFT code, 6 runs (60 to 156 atoms): 109 to 1,132 s each on 16 vCPUs (AMD EPYC, Intel Xeon).", "r²SCAN+rVV10 single point of a slab in our DFT code, 4 runs (60 to 96 atoms): 112 to 169 s each on 16 vCPUs (AMD EPYC, Intel Xeon).", "r²SCAN+rVV10 single point of a slab in our DFT code, 2 runs (156 atoms): 240 to 263 s each on 60 vCPUs (AMD EPYC, Intel Xeon)."]}